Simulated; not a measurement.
{"formula": "NaBiCd2F8", "space_group": "I4/mmm", "property": "electric field gradients and quadrupole couplings", "method": {"name": "r²SCAN", "program": "dft", "known_error": "In our tests on 74 crystals, 83 quadrupole couplings of various elements lay typically 10% from the measured ones, and within 25% four times in five, though small ones can be far off."}, "notes": ["The gradients are for atoms at rest. Vzz is the tensor's principal value of largest size. A coupling is the size of eQVzz/h, for the isotope's tabulated quadrupole moment Q (Stone, IAEA, INDC(NDS)-0833, 2021, and for Bi arXiv:2503.19488). The gradients are calculated with harder PAW data than usual, which can change the gradients at elements other than Bi by about a tenth.", "Spin–orbit coupling is left out, which can move the gradients at and beside Bi. In our tests it moved some heavy elements' by next to nothing, and Bi's in Bi₂Se₃ by over half.", "The remaining notes are on the crystal's structure and ground state.", "Without spin–orbit coupling, the gap in r²SCAN of a compound of Pb, Bi or Po can be far wider than the real one, as it is in PbTe and Bi₂Te₃.", "With spin–orbit coupling a gap in r²SCAN is usually too narrow, so it needn't be nearer the real one than the gap without."], "structure": {"cell": {"a": 5.447, "c": 10.947}, "sites": [["Na", "2a", 0, 0, 0], ["Bi", "2b", 0, 0, 0.5], ["Cd", "4d", 0, 0.5, 0.25], ["F", "16m", 0.2464, 0.2464, 0.3723]], "relaxed_in": "r²SCAN", "starting_structure": "a calculated one, made by putting other elements into a structure from the Materials Project or the Crystallography Open Database and relaxing it with the learned potential PET-OMat"}, "values": {"sites": {"Na": {"Vzz_1e21_V_per_m2": -0.095, "asymmetry": 0.0, "isotope": "23Na", "quadrupole_coupling_size_MHz": 0.238, "highest_NQR_line_MHz": 0.119}, "Bi": {"Vzz_1e21_V_per_m2": -2.05, "asymmetry": 0.0, "Vzz_axis": "along c", "isotope": "209Bi", "quadrupole_coupling_size_MHz": 20.9, "highest_NQR_line_MHz": 3.48}, "Cd": {"Vzz_1e21_V_per_m2": 0.37, "asymmetry": 0.0}, "F": {"Vzz_1e21_V_per_m2": -3.79, "asymmetry": 0.34}}}, "ground_state": {"method": "r²SCAN", "program": "dft", "energy_above_hull_meV_per_atom": 4, "magnetic_order": "none"}, "notes_on_the_results": {"notes": ["By Löwdin's projections, Bi's p orbital along the axis of Vzz holds 0.43 electrons, and the two across it 0.42 each on average. These counts move charge from anions to cations, so they compare only between sites with like neighbours, and to about 0.03 electron. In our tests an imbalance of under 0.2 electron followed the gradient poorly."]}, "run_times": {"this_property": ["r²SCAN single point with electric field gradients (12 atoms, 245 k-points, 800 eV cutoff): 24 s on 4 vCPUs (Intel Xeon).", "r²SCAN single point (12 atoms, 245 k-points): 14 s on 4 vCPUs (Intel Xeon).", "Together these used 2.5 vCPU-minutes."]}}